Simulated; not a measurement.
{"formula": "HfRh", "space_group": "Pm-3m", "property": "Bader charges", "method": {"name": "r²SCAN, with Bader's analysis of the density", "program": "our DFT code", "known_error": "In our tests on over 100 crystals, our DFT code's and VASP's mean charges of an element differed by 0.01 e in the median, and by about 0.3 e at most, in perchlorates, where our DFT code's match a calculation with all the electrons."}, "notes": ["A Bader charge is not an oxidation state: in a salt it's usually smaller, and in an alloy it also counts how the atoms share the space.", "Our own script averages the atoms' charges, and gives any maximum of the density on a bond between two like atoms of a non-metal or metalloid to those atoms.", "Electrons between the atoms, as in an electride, count as an atom's unless the density has a maximum there.", "The values leave out spin–orbit coupling.", "The remaining notes are on the crystal's structure and ground state.", "A real form can lie above another if it is made at high pressure or temperature. DFT can also misrank two forms, as r²SCAN puts rutile above anatase, and hcp Co above bcc."], "values": {"mean_charges_e": {"Hf": 1.62, "Rh": -1.62}, "mean_basin_volumes_Å3": {"Hf": 13.3, "Rh": 21.2}}, "structure": {"cell": {"a": 3.254}, "sites": [["Hf", "1a", 0, 0, 0], ["Rh", "1b", 0.5, 0.5, 0.5]], "relaxed_in": "r²SCAN", "starting_structure": "a measured one from the Crystallography Open Database"}, "ground_state": {"method": "r²SCAN", "program": "our DFT code", "energy_above_hull_meV_per_atom": 71, "magnetic_order": "none"}, "notes_on_the_results": {"notes": ["The remaining notes are on the crystal's structure and ground state.", "The crystal lies 71 meV per atom above another structure of this formula, one built by analogy with a form of ZrRh, in space group Cmcm."]}, "run_times": {"this_property": ["Our DFT code, r²SCAN single point with Bader charges (2 atoms, 6,912 k-points): 3 s on 4 vCPUs (AMD EPYC)."]}}